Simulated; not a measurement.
{"step": "CH2* → CH* + H*", "face": "CoAl(110)", "about": "Part of a network of reactions for the thermal atomic layer deposition of CoAl on itself. The slab was cut from the crystal at rev-vdW-DF2's lattice (a = 2.839 Å), and is 6.2 Å thick, with its lowest 50% of atoms held and Al and Co outermost. It's the face that NiAl and RhAl have lowest in rev-vdW-DF2, and its surface energy is 5% above that of CoAl's own lowest, (210), at the middle of the film's range of chemical potentials. In rev-vdW-DF2's tests of this slab with Cl, CO and an adatom, a finer k-mesh than the energies' moved an energy of adsorption by up to 0.02 eV (0.8%), a wider cell (where the site was the same) by 0.006 eV (0.3%), and more held layers by 0.04 eV (1.9%), where the percentages are of those energies' mean size. The clean slab has no moment in rev-vdW-DF2, but r²SCAN+rVV10 has a magnetic state that is 41 meV an atom lower, which isn't used.", "method": "Plane-wave PAW DFT in our DFT code. rev-vdW-DF2 made the structures and vibrations, from starts that learned potentials proposed, and r²SCAN+rVV10, optB88-vdW and RPBE are single points on those structures. optB88-vdW is close kin to rev-vdW-DF2, so their agreement shows little, and RPBE has no dispersion, so it binds large fragments too weakly. A star marks what is adsorbed. Each fragment is alone in its cell on a clean face, where a film that grows is crowded and rough. Energies are electronic, with no zero-point energy unless they say so. The slab is Al32Co32, with its lowest 32 atoms held, in a cell of 0.91 nm² by 22.5 Å, with a dipole correction. Its k-mesh is 2×2 shifted for structures and 3×3 shifted for energies, which are extrapolated from a Gaussian smearing of 0.2 eV. Each energy had a search for lower electronic states. rev-vdW-DF2's also tested for a magnet, and the other methods have spin only where it found one. Wavenumbers are with the slab held still, so by the reduced mass the stretch of a bond to one of its atoms is too low, by up to about half where that atom is much the lighter. Reactants and products are each at their lowest found, and apart, from runs that aren't among those timed here. Atoms count as bonded within 1.22 times the sum of their covalent radii plus 0.1 Å, and hollows of different stacking aren't told apart.", "search": "The learned potential PET-MAD began 18 scans and 40 guesses with the bonds half made, and refined the lowest, which it also tried at 24 other places. Another learned potential climbed from 32 copies of the lowest tops. DFT tried 1 of the lowest paths, and a lower one may exist. Moves between sites and conformers are taken to be faster than the step. One calculator jumped between all these structures, which is the likely cause of any warning on its trajectory's energy.", "known_errors": ["Against 15 barriers of small molecules on Ru, Rh, Ir and NiAl, derived from measurements (three are those of functionals that match molecular beams, one of them RPBE), the mean absolute error was 0.41 eV (46% of the mean size) in rev-vdW-DF2, 0.50 (55%) in r²SCAN+rVV10, 0.35 (39%) in optB88-vdW and 0.16 (18%) in RPBE. On average rev-vdW-DF2 put the 7 from the gas 0.56 eV (77%) too low, the 5 splittings on the surface 0.29 eV (31%) too low and the 3 recombinations 0.28 eV (22%) too high. In rev-vdW-DF2, 29 differences between them of over 0.2 eV (0.87 on average) were 58% off, and 86% had the right sign. So rev-vdW-DF2 missed our pass mark (0.2 eV and 25%, with differences under 50% off and 85% right in sign). RPBE met it. Trends between faces are barely tested. No measured case had a halogen, a precursor or a large ligand, or was on Mo or a silicide.", "A random 162 steps were searched again on PET-MAD alone, about three times as hard and from another seed. In rev-vdW-DF2 its top was over 0.1 eV lower (about 14% of a typical barrier) in 24, and that much higher in 11. Only 10 of the lower ones were converged saddles that lead to the products, and those were at most 0.5 eV lower.", "As a test of the program alone, VASP made r²SCAN+rVV10 single points on the same structures for 1099 steps of smaller fragments without spin. Its barriers differed from our DFT code's by a mean 0.004 eV (0.6% of their mean size), and by at most 0.03."], "outcome": "The top is a saddle that was converged on DFT's forces, with a negative curvature along its mode. DFT relaxations from its two sides gave the structures before and after it. Those could stop at 0.05 eV/Å, so either may be a shelf and no true minimum.", "top_above_the_reactants_eV": {"rev-vdW-DF2": 0.05, "r²SCAN+rVV10": 0.06, "optB88-vdW": 0.06, "RPBE": 0.06, "range": "0.01 eV, of values near zero (0.01 eV without RPBE)"}, "reaction_energy_eV": {"rev-vdW-DF2": -0.65, "r²SCAN+rVV10": -0.65, "optB88-vdW": -0.65, "RPBE": -0.62, "range": "0.03 eV, 5% of their mean size (0.00 eV without RPBE)", "signs": "agree"}, "rates": {"about": "By transition-state theory, at kT/h over the highest in free energy of the top and the two sides, with no tunnelling, diffusion or count of equivalent paths. Where two fragments meet, a constant is per site, and is to be multiplied by both coverages. The adsorbate's atoms vibrate harmonically on a rigid slab, with imaginary modes and those under 50 cm⁻¹ raised to that, which understates the entropy of what is loosely bound.", "°C": [200, 300, 400], "forward": {"rev-vdW-DF2_zero_point_change_to_the_top_eV": -0.06, "rev-vdW-DF2_prefactor_over_the_top_at_300_°C_per_s": "6.6e+12", "log10_rate_constant_per_s": {"rev-vdW-DF2": [12.9, 12.9, 13.0], "r²SCAN+rVV10": [12.8, 12.8, 12.9], "optB88-vdW": [12.7, 12.8, 12.8], "RPBE": [12.8, 12.8, 12.9], "range": [0.2, 0.1, 0.2], "range_without_RPBE": [0.2, 0.1, 0.2]}}, "backward": {"rev-vdW-DF2_zero_point_change_to_the_top_eV": 0.0, "rev-vdW-DF2_prefactor_over_the_top_at_300_°C_per_s": "1.4e+13", "log10_rate_constant_per_s": {"rev-vdW-DF2": [5.7, 7.0, 8.0], "r²SCAN+rVV10": [5.6, 6.9, 7.9], "optB88-vdW": [5.5, 6.9, 7.9], "RPBE": [5.8, 7.1, 8.1], "range": [0.3, 0.2, 0.2], "range_without_RPBE": [0.2, 0.1, 0.1]}}}, "in_rev-vdW-DF2": {"apart": {"CH2*": "C to 2 Al and 2 Co; H to 1 Co", "CH*": "C to 2 Al and 2 Co", "H*": "H to 2 Co"}, "along_the_path": {"before": {"eV_against_the_top_on_the_structures_mesh": -0.05, "parting_C1–H3_Å": 1.24, "bonded": "C to 2 Al and 2 Co; H to 1 Co"}, "top": {"eV_against_the_top_on_the_structures_mesh": 0.0, "parting_C1–H3_Å": 1.5, "bonded": "C to 2 Al and 2 Co; H to 1 Co"}, "after": {"eV_against_the_top_on_the_structures_mesh": -0.61, "parting_C1–H3_Å": 2.83, "bonded": "C to 2 Al and 2 Co; H to 2 Co"}}, "at_the_top": {"bonds_to_the_slab_Å": {"C1–Co(s)": [1.83, 1.87], "C1–Al(s)": [2.41, 2.42], "H3–Co(s)": [1.51]}, "own_bonds_Å": {"C1–H2": 1.1}, "bader_charge_e": -0.82, "bader_charges_e": {"C1": -0.86, "H2": 0.07, "H3": -0.04}, "work_function_eV": {"clean": 5.0, "with_it": 4.68}, "d_band_centre_of_the_bonded_atoms_when_clean_eV": -0.72, "largest_move_of_a_slab_atom_Å": 0.14, "wavenumbers_cm-1": "672i 114 348 461 627 717 1025 1958 2988", "structure_Å": "C1 0.00 0.00 1.18; H2 0.10 0.15 2.27; H3 -0.84 -1.21 1.43; Al(s) -1.73 1.21 0.00; Al(s) 1.72 -1.23 0.00; Co(s) 0.74 1.04 -0.14; Co(s) -0.79 -1.13 -0.08"}}, "run_times": ["a search for a fragment's poses with the learned potential PET-MAD (67 atoms): 125 s on 16 vCPUs (AMD EPYC).", "a search for a step's saddles with the learned potential PET-MAD (67 atoms): 583 s on 16 vCPUs (AMD EPYC).", "rev-vdW-DF2 search for a saddle and its ends in our DFT code, with the learned potential PET-MAD choosing the steps (67 atoms): 397 s on 16 vCPUs (AMD EPYC).", "rev-vdW-DF2 relaxation of a slab in our DFT code (64 atoms): 17 s on 16 vCPUs (AMD EPYC).", "rev-vdW-DF2 single point on a slab in our DFT code, with a search for lower electronic states, 3 runs (64 to 67 atoms): 11 to 396 s each on 16 vCPUs (AMD EPYC).", "r²SCAN+rVV10 single point on a slab in our DFT code, with a search for lower electronic states, 2 runs (64 to 67 atoms): 62 to 148 s each on 16 vCPUs (AMD EPYC).", "optB88-vdW single point on a slab in our DFT code, with a search for lower electronic states, 2 runs (64 to 67 atoms): 23 to 49 s each on 16 vCPUs (AMD EPYC).", "RPBE single point on a slab in our DFT code, with a search for lower electronic states, 2 runs (64 to 67 atoms): 15 to 32 s each on 16 vCPUs (AMD EPYC).", "searches for saddles and their ends with a learned potential, and not DFT (67 atoms): 16 s on one shared H100.", "rev-vdW-DF2 force constants of an adsorbate by finite differences in our DFT code (67 atoms): 489 s on 16 vCPUs (Intel Xeon)."]}